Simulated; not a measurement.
{"reaction": "V(OMe)4 + NH3 → V(NH2)(OMe)3 + MeOH", "what": "Exchange of OMe in tetramethoxovanadium with NH3, in the gas", "ligands": {"OMe": "methoxo", "NH2": "amido"}, "about": "Each species is calculated as one uncharged molecule in vacuum, in its lowest form found, whatever its form in a real solid, liquid or vapour. Molecules are chosen to fill series, and some have never been made.", "series": ["Exchange of OMe in M(OMe)4 with NH3, in the gas", "Exchange of X in VX4 with NH3, in the gas"], "method": {"program": "The DFT code, in Gaussian basis sets, with all electrons and scalar relativity (X2C).", "structures": "Shapes, conformers and spins were searched with the learned potential OrbMol-v2. The lowest few of each spin were then relaxed in PBE0-D3(BJ), which also gave the harmonic vibrations. That used x2c-TZVPPall on C and H, and the energies' basis on other atoms.", "energies": "Single points on those structures, each with a search for lower electronic states, in x2c-TZVPPall (quadruple zeta from K on) with added diffuse functions, and with no counterpoise correction. Open shells are unrestricted, and so is a singlet where that lowers it. Each species has the spin that is lowest in ωB97M-V, which is the main method. ωB97M(2) is a double hybrid. Its second-order term can fail badly for a partly filled d shell, above all in the first row.", "CCSD(T)": "On restricted Hartree–Fock orbitals, in x2c-TZVPPall, plus MP2's change on going to x2c-QZVPPall with added diffuse functions. Hf to Hg instead have cc-pwCVTZ-PP and cc-pwCVQZ-PP, with core potentials. The valence is correlated, with any shells just under it, and the rest is frozen. It isn't extrapolated to a complete basis.", "thermal_terms": "An ideal gas at 1 bar, of rigid rotors with PBE0-D3(BJ)'s unscaled harmonic vibrations. The entropy of modes under about 100 cm⁻¹ is damped by Grimme's formula. Only one conformer counts, so entropies and free energies of floppy molecules are rough. All the methods share these terms, and the spin–orbit shift.", "charges_and_bond_orders": "Intrinsic charges and spin populations come from the DFT code's own form of intrinsic atomic orbitals, and bond orders are Wiberg–Mayer indices in similar orbitals.", "spin_orbit_coupling": "Only degenerate radicals' first-order lowering is counted, from their PBE0 orbitals, or for a free atom from the DFT code's built-in PBE atom."}, "check_against_measurements": "This reaction counts as unchecked, as the check had too few cases like it. On 30 measured exchange enthalpies (nearly all the mean, per ligand, of replacing all of a centre's halides, methyls or hydrides with HF or water), ωB97M-V is off by a mean of 5 kJ/mol (11%), and passes the marks that were set beforehand.", "check_of_the_search": "Of 139 random reactions that were searched again, with 2.5 times the effort and other random starts, 0 of 263 species and 2 of 32 saddles came out over 4 kJ/mol lower. The largest fall in a barrier was 41 kJ/mol (13%). The reaction enthalpies moved by a mean of 0.1 kJ/mol (0.04%). That leaves out 1 whose repeat hadn't ended.", "products_less_reactants": {"enthalpy_at_298_K_kJ_per_mol": {"ωB97M-V": 45.8, "PBE0-D3(BJ)": 46.8, "r²SCAN-D4": 54.1, "ωB97M(2)": 48.6, "CCSD(T)": 46.0}, "agreement": "The 5 values agree on its sign. They span 8 kJ/mol, or 18% of ωB97M-V's.", "its_parts_kJ_per_mol": {"ωB97M-V electronic energy": 47.1, "spin–orbit shift": 0.0, "PBE0-D3(BJ) zero-point energy": 1.3, "heating to 298 K": -2.6}, "PBE0-D3(BJ)_entropy_at_298_K_J_per_mol_K": 22, "ωB97M-V_Gibbs_energy_at_1_bar_kJ_per_mol": {"298 K": 39, "500 K": 33, "700 K": 25}, "D3(BJ)_dispersion's_part_of_PBE0's_value_kJ_per_mol": 0.9}, "barrier": {"path": "One step, in the reactant's spin, in which one molecule of the co-reactant binds to the centre, and passes a hydrogen to the leaving ligand's donor atom. No other mechanism was searched, and one may be faster. Any complex of the two reactants isn't calculated here. Where a Lewis acid meets a base such as NH3 or H2O, the barrier from their complex can be higher by 100 kJ/mol or more.", "search": "It's the lowest found in 40 tries with the learned potential OrbMol-v2, refined in PBE0-D3(BJ). Only the potential's own saddle, which lies close by, was followed downhill to both sides.", "check_against_measurements": "This kind of step is unchecked, as the check had no such case. A check on 9 measured activation energies (of β-hydride elimination from alkyls of B, Al and Ga, and of the decay of SiH4, Si2H6 and GeH4) missed its marks, as only 5 gave a saddle in PBE0. With ωB97M-V added for such saddles, 9 of the same cases give one, and ωB97M-V is off by a mean of 10 kJ/mol (6.3%), and most on Si2H6, whose saddle lies under its products. Its changes between like molecules are 83% off, and too few are clear for a verdict.", "from_the_separate_reactants_to_the_saddle_without_tunnelling": {"enthalpy_at_298_K_kJ_per_mol": {"ωB97M-V": 53.2, "PBE0-D3(BJ)": 48.5, "r²SCAN-D4": 45.1, "ωB97M(2)": 51.3, "CCSD(T)": 48.5}, "agreement": "The 5 values agree on its sign. They span 8 kJ/mol, or 15% of ωB97M-V's.", "its_parts_kJ_per_mol": {"ωB97M-V electronic energy": 60.7, "spin–orbit shift": 0.0, "PBE0-D3(BJ) zero-point energy": -1.1, "heating to 298 K": -6.4}, "PBE0-D3(BJ)_entropy_at_298_K_J_per_mol_K": -162, "ωB97M-V_Gibbs_energy_at_1_bar_kJ_per_mol": {"298 K": 102, "500 K": 133, "700 K": 162}, "D3(BJ)_dispersion's_part_of_PBE0's_value_kJ_per_mol": -12.6}, "saddle_in_PBE0-D3(BJ)": {"imaginary_wavenumber_cm⁻¹": 1027, "breaking": [{"bond": "N–H", "length_Å": 1.289, "order": 0.44}, {"bond": "V–O", "length_Å": 2.105, "order": 0.33}], "forming": [{"bond": "O–H", "length_Å": 1.183, "order": 0.41}, {"bond": "V–N", "length_Å": 2.061, "order": 0.54}], "moving_hydrogen's_intrinsic_charge_e": 0.34, "centre's_intrinsic_charge_e": 1.51, "atoms_Å": "V 0.000 0.000 0.000; C 0.137 -1.785 -2.289; O 0.695 -1.029 -1.248; H -0.808 -1.354 -2.626; H -0.039 -2.811 -1.952; H 0.844 -1.812 -3.123; C -0.253 -1.675 2.259; O -0.873 -0.944 1.232; H -0.972 -1.819 3.070; H 0.628 -1.156 2.649; H 0.057 -2.661 1.896; C -3.086 -0.175 -0.484; O -1.835 0.175 -1.016; H -3.111 -1.241 -0.251; H -3.305 0.369 0.442; H -3.873 0.046 -1.212; C 2.602 1.078 0.469; O 1.436 0.481 0.952; H 3.399 0.969 1.211; H 2.935 0.616 -0.468; H 2.450 2.150 0.293; N -0.466 1.965 -0.409; H -1.473 1.288 -0.846; H 0.114 2.422 -1.102; H -0.544 2.579 0.390"}}, "rates": {"method": "Transition-state theory for this one path, with no tunnelling or recrossing, for a free precursor molecule in 100 Pa of the co-reactant. It's capped where the step or its reverse would outrun the collisions of hard spheres 5 Å across. Where the two bind by over about 90 kJ/mol, most of the precursor can be held as their complex, and reacts more slowly than this. It's the forward rate alone, in the high-pressure limit, so a small molecule at a reactor's pressure can be far slower, and a surface far faster. The rates aren't checked against measurements, and an error of 10 kJ/mol changes one 8-fold at 300 °C. The methods share their entropies, whose error can be tenfold too, and isn't in the spread.", "200 °C": {"log10_of_the_rate_per_s": {"ωB97M-V": -4.2, "PBE0-D3(BJ)": -3.7, "r²SCAN-D4": -3.3, "ωB97M(2)": -4.0, "CCSD(T)": -3.7}, "spread_across_methods_in_powers_of_ten": 0.9, "in_ωB97M-V": {"set_by": "the saddle", "ΔH_kJ_per_mol": 54, "log10_of_the_prefactor_of_exp(−ΔH/RT)_per_s": 1.7}}, "300 °C": {"log10_of_the_rate_per_s": {"ωB97M-V": -3.0, "PBE0-D3(BJ)": -2.6, "r²SCAN-D4": -2.3, "ωB97M(2)": -2.8, "CCSD(T)": -2.6}, "spread_across_methods_in_powers_of_ten": 0.7, "in_ωB97M-V": {"set_by": "the saddle", "ΔH_kJ_per_mol": 55, "log10_of_the_prefactor_of_exp(−ΔH/RT)_per_s": 2.0}}, "400 °C": {"log10_of_the_rate_per_s": {"ωB97M-V": -2.1, "PBE0-D3(BJ)": -1.8, "r²SCAN-D4": -1.5, "ωB97M(2)": -2.0, "CCSD(T)": -1.8}, "spread_across_methods_in_powers_of_ten": 0.6, "in_ωB97M-V": {"set_by": "the saddle", "ΔH_kJ_per_mol": 55, "log10_of_the_prefactor_of_exp(−ΔH/RT)_per_s": 2.2}}}, "species": [{"species": "V(OMe)4", "name": "tetramethoxovanadium", "formula": "C4H12O4V", "spin": "doublet", "⟨S²⟩_in_ωB97M-V": 0.757, "starts_relaxed": {"by the learned potential": 32, "by DFT, until clearly higher": 3}, "in_PBE0-D3(BJ)": {"bonds_to_the_centre": [{"ligand": "OMe", "count": 4, "distances_Å": {"V–O": 1.772}, "bond_order": 0.93, "relaxed_force_constant_N_per_m": 389, "ligand's_intrinsic_charge_e": -0.38}], "angles_degrees": {"O–V–O": [107, 111]}, "centre's_charge_e": {"intrinsic": 1.5, "Bader": 2.15}, "centre's_intrinsic_spin_population": 1.03, "dipole_moment_D": 0.01, "highest_filled_level_eV": -6.24, "orbital_gap_eV": 4.58, "zero_point_energy_kJ_per_mol": 438.6, "entropy_at_298_K_J_per_mol_K": 509, "strongest_harmonic_infrared_bands_[cm⁻¹,km/mol]": [[663, 424], [705, 172], [1109, 627], [1118, 354], [3009, 295]], "atoms_Å": "V 0.000 0.000 0.000; C 0.335 -1.273 -2.525; O 0.438 -0.133 -1.712; H -0.707 -1.454 -2.808; H 0.719 -2.164 -2.017; H 0.918 -1.113 -3.435; C 0.254 -1.783 2.204; O 0.635 -1.378 0.916; H -0.835 -1.796 2.315; H 0.674 -1.113 2.962; H 0.634 -2.791 2.386; C -2.605 1.121 -0.246; O -1.769 0.044 0.088; H -3.599 0.940 0.169; H -2.224 2.065 0.158; H -2.695 1.218 -1.333; C 2.011 1.935 0.559; O 0.696 1.468 0.709; H 2.706 1.339 1.159; H 2.332 1.899 -0.488; H 2.060 2.972 0.902"}}, {"species": "NH3", "name": "ammonia", "formula": "H3N", "smiles": "N", "spin": "singlet"}, {"species": "V(NH2)(OMe)3", "name": "amidotrimethoxovanadium", "formula": "C3H11NO3V", "spin": "doublet", "⟨S²⟩_in_ωB97M-V": 0.757, "starts_relaxed": {"by the learned potential": 32, "by DFT, until clearly higher": 2}, "in_PBE0-D3(BJ)": {"bonds_to_the_centre": [{"ligand": "NH2", "count": 1, "distances_Å": {"V–N": 1.835}, "bond_order": 1.05, "relaxed_force_constant_N_per_m": 359, "ligand's_intrinsic_charge_e": -0.32}, {"ligand": "OMe", "count": 2, "distances_Å": {"V–O": 1.768}, "bond_order": 0.93, "relaxed_force_constant_N_per_m": 389, "ligand's_intrinsic_charge_e": -0.37}, {"ligand": "OMe", "count": 1, "distances_Å": {"V–O": 1.783}, "bond_order": 0.91, "relaxed_force_constant_N_per_m": 369, "ligand's_intrinsic_charge_e": -0.4}], "angles_degrees": {"N–V–O": [101, 111], "O–V–O": [110, 113]}, "centre's_charge_e": {"intrinsic": 1.47, "Bader": 2.12}, "centre's_intrinsic_spin_population": 1.05, "dipole_moment_D": 1.01, "highest_filled_level_eV": -6.22, "orbital_gap_eV": 4.75, "zero_point_energy_kJ_per_mol": 395.3, "entropy_at_298_K_J_per_mol_K": 485, "strongest_harmonic_infrared_bands_[cm⁻¹,km/mol]": [[678, 215], [695, 188], [1102, 176], [1123, 482], [3006, 226]], "atoms_Å": "V 0.000 0.000 0.000; N 0.363 -0.216 -1.786; H 0.796 -1.020 -2.217; H 0.140 0.490 -2.473; C -2.439 -1.506 0.032; O -1.179 -1.193 0.560; H -3.081 -0.621 -0.026; H -2.347 -1.931 -0.972; H -2.923 -2.242 0.681; C 2.647 0.776 0.776; O 1.490 0.005 0.953; H 3.338 0.573 1.599; H 2.417 1.847 0.772; H 3.142 0.527 -0.168; C -1.204 2.274 1.156; O -0.733 1.626 0.003; H -1.941 1.664 1.691; H -0.386 2.506 1.847; H -1.684 3.212 0.865"}}, {"species": "MeOH", "name": "methanol", "formula": "CH4O", "smiles": "CO", "spin": "singlet"}], "run_times": ["search over shapes, conformers and spins, with the learned potential OrbMol-v2, 4 runs (4 to 21 atoms): 11 to 253 s each on 4 vCPUs (AMD EPYC).", "PBE0-D3(BJ) relaxations and vibrations, in the DFT code, 2 runs (19 to 21 atoms): 592 to 1,266 s each on 8 vCPUs (AMD EPYC).", "single points in four functionals, with PBE0's charges and bond orders, in the DFT code, 3 runs (19 to 25 atoms): 262 to 582 s each on 8 vCPUs (AMD EPYC).", "PBE0-D3(BJ) relaxations and vibrations, in the DFT code, 2 runs (4 to 6 atoms): 7 to 16 s each on 4 vCPUs (AMD EPYC).", "single points in four functionals, with PBE0's charges and bond orders, in the DFT code, 2 runs (4 to 6 atoms): 15 to 20 s each on 4 vCPUs (AMD EPYC).", "CCSD(T) in a triple-zeta basis, and MP2 in a quadruple-zeta one, in the DFT code, 3 runs (19 to 25 atoms): 66 to 163 s each on one H200.", "CCSD(T) in a triple-zeta basis, and MP2 in a quadruple-zeta one, in the DFT code, 2 runs (4 to 6 atoms): 3 to 5 s each on 4 vCPUs (AMD EPYC).", "search for the saddle point, with the learned potential OrbMol-v2 (25 atoms): 1,123 s on 4 vCPUs (AMD EPYC).", "PBE0-D3(BJ) saddle search and vibrations, in the DFT code (25 atoms): 611 s on 8 vCPUs (AMD EPYC)."]}